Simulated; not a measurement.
{"formula": "La2MgN", "space_group": "R3m", "property": "optical response and colour of a metal", "method": {"name": "r²SCAN+rVV10", "program": "dft", "known_error": "In our tests on 21 metals, its reflectance near 633 nm missed the measured one by 4 percentage points in the median, but by 19 to 28 in copper, TiN and AuAl₂, and in an earlier test by 38 in VN."}, "notes": ["The spectrum is that of independent particles, without local fields or spin–orbit coupling. The free electrons' damping isn't calculated, but taken as 0.1 eV. The transitions between bands are smeared by 0.1 eV, and their lifetimes, which would smooth peaks and dips, are left out.", "A reflectance is a flat surface's at normal incidence, and the colour is that of its mirror reflection in daylight. They and ε are means over polarisations. The film is free-standing and has that mean ε, and the sunlight is AM1.5G. The sphere is far smaller than the wavelength, and a value for a range is a mean over photon energy.", "These are the figures of the magnetic order that is given, and can change much with that order. The plasma energy and colour can be far off if the moments are false. r²SCAN+rVV10 misplaces the f levels of La, so the transitions from or to them are unreliable.", "The lowest plasmon is taken as the first energy at which ε₁ rises through zero with an ε₂ under 2, or under 5 if that zero is sharp. The strongest peak of energy loss can lie far higher. Over 8 eV ε₁ often grazes zero, so the plasmon can be many eV wide, and another zero could have counted. Its energy hasn't been tested against measurement.", "The remaining notes are on the crystal's structure and ground state.", "r²SCAN+rVV10 can give a metal moments that are too large, or that the real one lacks, and can choose the wrong order."], "caution": "The crystal's structure or ground state is in some doubt; see the notes after the results.", "structure": {"cell": {"a": 3.665, "c": 26.881}, "sites": [["La", "3a", 0, 0, 0], ["La", "3a", 0, 0, 0.2266], ["Mg", "3a", 0, 0, 0.4469], ["N", "3a", 0, 0, 0.6146]], "relaxed_in": "r²SCAN+rVV10", "starting_structure": "a calculated one from the Alexandria database"}, "values": {"unscreened_plasma_energy_of_free_electrons_eV": 2.62, "least_unscreened_plasma_energy_over_polarisations_eV": 1.65, "polarisation_of_plasmon_and_onset": "across c", "lowest_plasmon_eV": 11.66, "interband_onset_eV": null, "reflectance_percent": {"450 nm": 40, "550 nm": 55, "633 nm": 58, "650 nm": 60}, "permittivity_at_633_nm": {"ε1": -5.6, "ε2": 9.8}, "interband_ε2": {"0.5 eV": 76, "0.75 eV": 49, "1 eV": 31, "1.25 eV": 30, "1.5 eV": 21, "2 eV": 9.6, "3 eV": 3.9, "5 eV": 5.7}, "plasmonic_quality_−ε1/ε2_at_633_nm": 0.57, "colour_CIELAB": {"L*": 78, "a*": -2, "b*": 15, "C*": 15}, "sunlight_absorbed_by_an_opaque_piece_percent": 41, "daylight_through_a_10_nm_film_percent": 45, "width_of_hyperbolic_range_eV": 0.0, "absorption_of_a_small_sphere_in_water_um2_per_um3": {"400 to 700 nm": 37, "700 to 1350 nm": 5.5}, "mean_interband_ε2_from_800_to_2500_nm": 39}, "ground_state": {"method": "r²SCAN+rVV10", "program": "dft", "energy_above_hull_meV_per_atom": 103, "magnetic_order": "ferromagnetic", "kind_of_order_is_decided_in_this_method": false}, "notes_on_the_results": {"notes": ["The free electrons' plasma energy is 2.62 eV (3.0 across c and 1.6 along c). The plasmon is given for light polarised across c, where the crystal conducts best. That polarisation's ε₁ first rises through zero at 0.32 eV, but with an ε₂ of 83 that is too damped to count as a plasmon. The lowest zero that is sharp, or has little loss, is the plasmon at 11.66 eV. By axis, the lowest plasmons are: none under 8 eV (a zero at 0.32 eV is too damped) across c and 7.80 eV (a zero at 0.18 eV is too damped) along c.", "Up to 8 eV, the mean ε₂ of the transitions between bands has local peaks of 77 at 0.5 eV and 7.6 at 4.3 eV. For light polarised across c, the ε₂ of the transitions between bands is already over 1 at 0.3 eV, the lowest energy that is looked at, so no onset is given. A clear window, in which it stays under 1 just above the plasmon, is looked for only where the plasmon lies under 5 eV.", "At 633 nm, depending on the polarisation, it reflects 59% across c and 56% along c, a contrast of 2 points by the unrounded values.", "Between 0.5 and 5 eV, a small sphere of it in water absorbs with its most prominent peak at 2.81 eV, where its cross-section for each volume is 54 μm² per μm³ and ε is −2.2 + 4.7i for the polarisation that absorbs most. By 5 eV that cross-section has risen further, to 73. The sphere's plasmon needs ε₁ near −3.5 and a small ε₂.", "From 4.40 eV to 5.31 eV, ε₁ is negative for one polarisation and positive for another, and that is the widest of several such stretches. But to count as hyperbolic it has to be larger in size than ε₂ in both, and no such range is 0.05 eV wide. Within that stretch it comes nearest at 4.98 eV, where ε is −1.3 + 5.7i across c and 1.4 + 5.8i along c.", "The remaining notes are on the crystal's structure and ground state.", "The magnetic order is undecided, since no order with opposed spins was tried."]}, "run_times": {"this_property": ["r²SCAN+rVV10 single point with independent-particle optics (4 atoms, 2,700 k-points, 73 bands, k·p interpolation between the k-points, spin-polarised): 2.3 min on 16 vCPUs (Intel Xeon)."]}}